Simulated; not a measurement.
{"material": "amorphous SiO₂/largely crystalline HfO₂ with an oxide layer of 50% B and 50% Bi", "family": "dipole layers between amorphous silica and largely crystalline hafnia", "design": {"dopant": "Bi", "codopant": "B", "share": 50}, "added_cations_1e14_per_cm2": {"B": 3.63, "Bi": 3.63}, "method": "Learned potentials made this structure. NEP89 quenched the two films, and PET-MAD relaxed them, and then, with every mass set to 25 u, melted the middle of the stack at 5000 K, held it at 3200 K for 4.5 ps, cooled it to 1400 K in 9 ps and then to 100 K, and relaxed it. r²SCAN at 500 eV (PAW, Γ point, dipole correction) then relaxed it for up to 12 steps, towards 0.12 eV/Å. Atoms tagged 0 stayed where the potentials put them, and those tagged 2 moved as one body. The undoped stacks' and crystalline oxides' values were calculated beforehand in the DFT code, with the same PAW files. A threshold shift is the vacuum step of a blank, which is the same stack with a layer of HfO₂, less this stack's.", "check_against_measurements": "This method missed its check: for six elements, differences between mean shifts were 0.32 V off, where 0.25 was allowed and predicting no change gives 0.44. That supports a large change's direction, and not its size. The other quantities are unchecked. No measured shift was compared for B. No measured shift was compared for Bi.", "limits": "There is no silicon channel, gate metal or fixed charge, and the layer was put at the interface by hand. The potentials have no explicit long-range electrostatics. PET-MAD's energies favour large dipoles more than r²SCAN's do, so it probably exaggerates differences between layers. The slab's free faces can set its gap. The melt's height is fixed by an assumed volume for each oxide, which the added thickness mostly repeats.", "note": "This is one small glass. Its step scatters from glass to glass by 0.6 to 1.2 V, depending on the layer, so only the mean of many is a prediction. A state's shares are as the DFT code divides it among the atoms, and another division would give other shares.", "zero_of_the_shifts": "The blank only adds HfO₂ to HfO₂, which should shift nothing, yet its vacuum step lies 0.26 ± 0.05 V from that of the stack with no layer, for an unknown cause. So the zero of these shifts is unsure by about that much, and those from the blank were mostly more negative than the measured ones.", "threshold_shift_of_all_cells_V": {"mean": -0.601, "standard_error": 0.066, "cells": 128, "mean_from_the_stack_with_no_layer": -0.336}, "r2SCAN": {"vacuum_step_hafnia_less_silica_eV": -0.252, "slab_gap_eV": 3.347, "highest_filled_state_shares": {"O": 0.84, "Si": 0.01, "Hf": 0.02, "Bi": 0.11, "B": 0.02}, "lowest_empty_state_shares": {"O": 0.43, "Si": 0.04, "Hf": 0.0, "Bi": 0.53, "B": 0.0}, "threshold_shift_V": -1.654, "largest_force_left_eV_per_angstrom": 0.072, "dopants": {"B": {"effective_coordination_number": 2.99, "oxygen_bond_angstrom": 1.371, "share_of_its_oxygens_on_Si": 0.27, "share_of_its_oxygens_on_Hf": 0.45}, "Bi": {"effective_coordination_number": 3.25, "oxygen_bond_angstrom": 2.149, "share_of_its_oxygens_on_Si": 0.38, "share_of_its_oxygens_on_Hf": 0.46}}, "Si_O_Si_bridges": 42, "oxygens_on_one_Si": 12, "O_O_bonds": 0}, "structure_from_the_learned_potentials": {"cell_angstrom": [10.5, 10.5, 29.0], "elements": "O O O O O Si O Si O O O O Si O Si O Si O Si O O O O Si O Si Si Si O Si O O O Si O Si Si O Si Si O O Si O O Si O Si O O O O O O O Si Si O O O O Si O O O O O O Si O O Si O Hf O O O O Hf Hf O O Hf O O Hf O O Hf O Hf O O O O O Hf O Hf O O O O O O O Hf O O O Hf Hf Hf O O Hf O Hf Hf O O O Hf Hf Hf O O O O O O Hf Hf Hf O O Hf O O O O O O Hf O O Bi B Bi B O B O O Bi O O O O O O O B Bi", "tags": "00010111010101100110000000010110111000000010110111001100010111111011110112222121121122112121222212112222122121122112121222111122211211121111121211111111111111111111", "positions_angstrom": [[1.98, 3.914, 7.852], [7.871, 2.614, 7.97], [5.545, 5.747, 6.474], [5.153, 7.926, 10.264], [4.013, 0.08, 5.894], [2.974, 2.019, 11.173], [7.042, 1.705, 18.632], [2.034, 4.762, 11.135], [9.98, 6.447, 5.092], [8.42, 3.836, 10.394], [4.756, 4.007, 8.241], [7.676, 4.529, 12.919], [0.583, 4.335, 8.581], [7.14, 9.599, 9.647], [4.037, 8.587, 11.251], [0.914, 9.46, 8.831], [7.845, 2.907, 6.355], [3.454, 5.072, 10.39], [2.168, 10.384, 9.412], [8.814, 4.104, 5.834], [8.344, 1.584, 5.519], [6.611, 7.559, 8.151], [1.002, 4.284, 5.438], [5.262, 9.753, 6.51], [1.362, 9.98, 6.318], [8.335, 0.04, 6.042], [10.143, 5.045, 5.932], [7.722, 0.123, 10.766], [5.351, 8.254, 5.886], [8.13, 9.226, 16.047], [8.751, 9.685, 11.642], [2.798, 0.661, 8.145], [2.054, 3.237, 11.67], [5.259, 0.517, 12.595], [3.83, 1.308, 12.34], [9.176, 7.733, 5.73], [5.084, 4.227, 6.672], [10.095, 8.07, 7.027], [2.203, 3.553, 6.264], [0.196, 9.522, 7.383], [6.27, 3.27, 6.104], [4.989, 9.603, 8.097], [7.494, 4.831, 11.32], [9.394, 0.018, 7.297], [8.642, 1.258, 10.078], [4.652, 4.087, 9.867], [2.123, 1.965, 5.959], [1.68, 7.177, 12.768], [6.516, 0.829, 11.578], [7.983, 6.359, 11.105], [6.756, 10.362, 6.381], [8.835, 9.25, 5.113], [1.15, 10.091, 13.945], [4.854, 9.472, 12.319], [10.26, 2.956, 8.754], [2.582, 0.539, 6.546], [6.294, 7.138, 6.603], [3.153, 9.414, 10.185], [7.734, 7.048, 5.923], [8.765, 8.038, 16.924], [5.99, 4.527, 10.695], [8.129, 4.531, 14.51], [7.182, 3.358, 15.168], [1.62, 5.592, 12.422], [1.854, 1.042, 10.49], [10.331, 5.324, 7.535], [4.144, 2.574, 10.196], [0.869, 5.05, 9.997], [8.762, 2.679, 9.324], [6.515, 8.922, 15.885], [3.7, 4.014, 5.856], [5.927, 8.687, 9.078], [8.827, 2.255, 20.259], [1.724, 7.267, 22.38], [5.222, 0.584, 23.908], [10.474, 0.897, 22.082], [5.221, 3.391, 23.846], [1.993, 0.432, 16.449], [8.725, 2.017, 22.375], [8.941, 0.83, 18.571], [1.468, 3.995, 15.13], [1.722, 0.584, 23.903], [3.407, 3.549, 19.767], [1.506, 8.164, 17.017], [5.225, 8.644, 23.854], [5.225, 7.268, 22.385], [1.735, 4.73, 19.319], [2.813, 5.293, 16.613], [3.475, 9.932, 23.48], [1.732, 7.776, 20.141], [10.476, 9.934, 23.478], [5.549, 2.634, 16.732], [3.473, 0.898, 22.088], [8.724, 5.831, 23.905], [5.219, 5.83, 23.908], [6.978, 8.676, 21.903], [2.151, 9.1, 15.444], [10.474, 6.15, 22.086], [1.728, 1.019, 18.267], [5.57, 9.675, 19.282], [1.722, 5.83, 23.901], [3.473, 6.151, 22.085], [1.72, 3.391, 23.841], [6.973, 6.152, 22.093], [0.282, 10.247, 18.92], [3.467, 3.42, 21.891], [10.471, 4.68, 23.47], [8.796, 4.627, 19.27], [10.473, 8.671, 21.9], [5.13, 4.58, 19.188], [10.482, 3.592, 19.741], [3.47, 4.681, 23.472], [5.222, 2.016, 22.379], [8.448, 9.682, 19.551], [8.476, 0.155, 16.77], [6.975, 9.934, 23.484], [5.119, 2.251, 20.246], [1.722, 2.016, 22.372], [6.961, 8.265, 19.755], [1.727, 8.642, 23.849], [8.722, 3.392, 23.844], [10.469, 3.422, 21.887], [1.632, 6.392, 17.843], [3.648, 8.549, 19.752], [10.281, 8.445, 19.727], [8.684, 7.35, 20.381], [6.972, 3.425, 21.893], [6.974, 0.901, 22.094], [8.725, 8.643, 23.857], [10.285, 6.794, 18.564], [3.204, 10.388, 19.093], [6.972, 4.681, 23.477], [7.072, 3.496, 19.552], [5.083, 0.988, 18.516], [3.396, 2.321, 18.175], [8.728, 0.585, 23.905], [8.653, 6.091, 17.382], [1.718, 2.267, 20.246], [5.214, 7.4, 20.374], [7.212, 4.147, 17.444], [10.485, 2.281, 18.194], [3.482, 8.674, 21.898], [6.898, 6.809, 18.316], [8.725, 7.27, 22.386], [4.154, 8.93, 15.416], [8.813, 9.27, 14.572], [9.431, 7.792, 10.614], [2.715, 4.453, 15.528], [4.13, 1.867, 15.277], [5.267, 9.48, 15.972], [1.788, 7.44, 14.317], [6.674, 3.348, 16.436], [5.097, 0.13, 16.714], [3.839, 4.008, 14.931], [9.8, 0.246, 13.583], [3.07, 7.593, 12.005], [9.705, 4.075, 14.623], [7.984, 5.834, 15.444], [0.032, 5.241, 16.604], [5.678, 0.932, 14.065], [0.367, 7.852, 12.072], [3.603, 7.093, 18.338], [0.226, 4.465, 15.474], [5.114, 5.848, 17.42]]}, "structure_after_r2SCAN": {"cell_angstrom": [10.5, 10.5, 29.0], "elements": "O O O O O Si O Si O O O O Si O Si O Si O Si O O O O Si O Si Si Si O Si O O O Si O Si Si O Si Si O O Si O O Si O Si O O O O O O O Si Si O O O O Si O O O O O O Si O O Si O Hf O O O O Hf Hf O O Hf O O Hf O O Hf O Hf O O O O O Hf O Hf O O O O O O O Hf O O O Hf Hf Hf O O Hf O Hf Hf O O O Hf Hf Hf O O O O O O Hf Hf Hf O O Hf O O O O O O Hf O O Bi B Bi B O B O O Bi O O O O O O O B Bi", "tags": "00010111010101100110000000010110111000000010110111001100010111111011110112222121121122112121222212112222122121122112121222111122211211121111121211111111111111111111", "positions_angstrom": [[1.98, 3.914, 7.852], [7.871, 2.614, 7.97], [5.545, 5.747, 6.474], [5.077, 7.856, 10.211], [4.013, 0.08, 5.894], [2.916, 2.006, 11.139], [6.535, 1.503, 18.472], [2.001, 4.747, 11.119], [9.98, 6.447, 5.092], [8.392, 3.826, 10.388], [4.756, 4.007, 8.241], [7.458, 4.52, 12.852], [0.583, 4.335, 8.581], [7.057, 9.605, 9.697], [4.009, 8.547, 11.233], [0.914, 9.46, 8.831], [7.845, 2.907, 6.355], [3.414, 5.059, 10.37], [2.156, 10.379, 9.407], [8.814, 4.104, 5.834], [8.344, 1.584, 5.519], [6.611, 7.559, 8.151], [1.002, 4.284, 5.438], [5.262, 9.753, 6.51], [1.362, 9.98, 6.318], [8.335, 0.04, 6.042], [10.143, 5.045, 5.932], [7.62, 0.17, 10.796], [5.351, 8.254, 5.886], [7.51, 8.913, 16.077], [8.548, 9.732, 11.765], [2.798, 0.661, 8.145], [2.014, 3.224, 11.646], [5.181, 0.491, 12.569], [3.725, 1.226, 12.294], [9.176, 7.733, 5.73], [5.084, 4.227, 6.672], [10.095, 8.07, 7.027], [2.203, 3.553, 6.264], [0.196, 9.522, 7.383], [6.27, 3.27, 6.104], [4.989, 9.603, 8.097], [7.434, 4.836, 11.262], [9.394, 0.018, 7.297], [8.583, 1.24, 10.061], [4.61, 4.077, 9.852], [2.123, 1.965, 5.959], [1.597, 7.159, 12.676], [6.418, 0.926, 11.57], [7.955, 6.351, 11.052], [6.756, 10.362, 6.381], [8.835, 9.25, 5.113], [0.254, 9.903, 14.191], [4.9, 9.436, 12.232], [10.26, 2.956, 8.754], [2.582, 0.539, 6.546], [6.294, 7.138, 6.603], [3.139, 9.421, 10.192], [7.734, 7.048, 5.923], [8.227, 7.888, 17.098], [5.954, 4.546, 10.615], [7.755, 4.423, 14.457], [6.691, 3.3, 15.0], [1.602, 5.566, 12.408], [1.797, 1.05, 10.444], [10.331, 5.324, 7.535], [4.11, 2.564, 10.194], [0.846, 5.05, 9.988], [8.758, 2.671, 9.328], [5.887, 8.61, 16.102], [3.7, 4.014, 5.856], [5.891, 8.665, 9.083], [8.338, 2.067, 20.069], [1.222, 7.081, 22.195], [4.719, 0.398, 23.723], [9.971, 0.712, 21.897], [4.718, 3.205, 23.661], [1.627, 0.367, 16.343], [8.222, 1.831, 22.19], [8.44, 0.655, 18.413], [1.041, 3.782, 15.033], [1.219, 0.399, 23.718], [2.93, 3.402, 19.601], [0.924, 8.02, 16.983], [4.723, 8.458, 23.669], [4.723, 7.082, 22.2], [1.264, 4.56, 19.186], [2.36, 5.117, 16.49], [2.972, 9.747, 23.294], [1.24, 7.59, 19.951], [9.973, 9.749, 23.293], [5.082, 2.53, 16.576], [2.971, 0.713, 21.903], [8.222, 5.646, 23.72], [4.717, 5.645, 23.723], [6.476, 8.49, 21.718], [1.561, 9.013, 15.45], [9.971, 5.965, 21.901], [1.236, 0.885, 18.158], [5.056, 9.479, 19.09], [1.22, 5.645, 23.716], [2.971, 5.966, 21.9], [1.218, 3.206, 23.656], [6.471, 5.966, 21.908], [-0.228, 10.082, 18.716], [2.965, 3.235, 21.706], [9.969, 4.494, 23.285], [8.287, 4.454, 19.184], [9.971, 8.486, 21.715], [4.626, 4.397, 18.968], [9.994, 3.424, 19.575], [2.968, 4.495, 23.287], [4.72, 1.831, 22.194], [7.943, 9.554, 19.435], [7.98, -0.065, 16.56], [6.473, 9.748, 23.299], [4.646, 2.1, 20.08], [1.22, 1.83, 22.187], [6.468, 8.084, 19.563], [1.225, 8.456, 23.664], [8.22, 3.207, 23.659], [9.966, 3.236, 21.702], [1.166, 6.196, 17.736], [3.153, 8.375, 19.584], [9.78, 8.265, 19.51], [8.184, 7.188, 20.185], [6.47, 3.24, 21.708], [6.472, 0.716, 21.909], [8.223, 8.458, 23.672], [9.832, 6.506, 18.5], [2.7, 10.236, 18.988], [6.47, 4.496, 23.292], [6.553, 3.291, 19.39], [4.567, 0.805, 18.404], [2.919, 2.168, 18.039], [8.226, 0.399, 23.72], [8.186, 5.842, 17.39], [1.211, 2.098, 20.066], [4.719, 7.232, 20.196], [6.809, 3.936, 17.312], [9.981, 2.12, 18.023], [2.98, 8.489, 21.713], [6.382, 6.516, 18.23], [8.223, 7.085, 22.2], [3.598, 8.827, 15.356], [8.01, 8.84, 14.534], [9.272, 7.91, 10.606], [2.286, 4.264, 15.408], [3.75, 1.697, 15.113], [4.697, 9.303, 15.965], [1.477, 7.417, 14.216], [6.213, 3.221, 16.278], [4.621, 0.039, 16.574], [3.414, 3.847, 14.808], [8.904, 0.114, 13.993], [3.044, 7.605, 12.049], [9.264, 3.819, 14.636], [7.63, 5.71, 15.413], [-0.381, 5.012, 16.556], [5.509, 0.834, 14.074], [0.41, 7.822, 11.788], [3.144, 6.945, 18.137], [-0.19, 4.228, 15.437], [4.633, 5.693, 17.208]]}, "run_times": ["melt and quench of 2 cells with the learned potential PET-MAD, 64 runs (164 atoms): 2,165 to 8,249 s each on 4 vCPUs (AMD EPYC, Intel Xeon).", "r²SCAN relaxation, 128 runs (164 atoms): 113 to 926 s each on 16 vCPUs (AMD EPYC, Intel Xeon).", "HSE06 single point, 4 runs (164 atoms): 850 to 1,168 s each on 16 vCPUs (Intel Xeon)."]}